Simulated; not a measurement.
{"subject": "Segregation of As in place of Si to the coincidence interface of Si-terminated CoSi2(111) with two sheets of graphene", "series": ["Guests in place of Si at the coincidence interface of Si-terminated CoSi2(111) with two sheets of graphene, in which the guest changes", "As in place of Si at the interfaces of CoSi2 (fluorite), in which the other material or the faces that meet changes"], "method": "Plane-wave PAW r²SCAN+rVV10, at a cutoff of 510 eV, with no spin–orbit coupling, zero-point energy or entropy. The periodic cell has 192 sites and one guest for every 1.10 nm² of the interface, 11.3 Å from its images. Its size is fixed, and its second interface, whose atoms are held, is 13.9 Å away across the CoSi2. The learned potential PET-MAD proposed forms at the interface from 48 starts. r²SCAN+rVV10 relaxed 5 of those forms, mostly the likeliest to be lowest. The perfect crystal, in a cell of 96 sites, was searched likewise. Throughout, the perfect crystal included, the guest replaces one Si atom. It may prefer another sort of site, which isn't compared here. A guest beside a vacancy wasn't tried, and a large one may lie lower there. Nor was it tried on the sites of the C or inside that, where it may lie lower. Relaxations ran to 0.015 eV/Å, looser than the program's default, on 4 k-points with a Gaussian smearing of 0.25 eV. Each energy is a single point on 27 k-points, at a smearing of 0.15 eV, with a search for lower electronic states, extrapolated to no smearing. In those the program solves a few k-points and interpolates to the rest, which isn't its default, and the search's trials take a coarser mesh. The other cells' meshes are about as dense. The other methods are such single points on r²SCAN+rVV10's lowest structures, scaled to their own volume of CoSi2: rev-vdW-DF2 (390 eV, lengths × 1.0081) and RPBE+D4 (390 eV, lengths × 0.994). Neighbours are an element's atoms up to 1.25 times as far as its nearest. A segregation energy is a form's energy less that of the guest's lowest form in the perfect crystal, so a negative one means that the interface binds it. Whether the guest would dissolve or precipitate isn't tested.", "known_errors": "In our tests on 6 cases at interfaces, twice the area moved the lowest segregation energy by 0.04 eV on average (8% of the mean size, and at most 0.11 eV), and the change in the work of separation by 0.07 eV on average (8% of the mean size, and at most 0.18 eV). Harder searches on other potentials found a form over 0.05 eV lower, in the bulk or at the interface, in none of 20 random cases, and on the faces in 4 of 20. None of those tests had a compound wire or SiO2. ", "lab_check": "Too few measurements could be compared to pass or fail our segregation energies at interfaces. Against the only one, a loosely measured enthalpy at Al's interface with Al₂O₃, r²SCAN bound the guest too weakly, by 57% of the measured size.", "clean_interface": {"method": "r²SCAN+rVV10", "surface_cells_of_wire_and_partner": [3, 7], "angle_between_their_shortest_lattice_vectors_deg": 10.9, "wire_strain_percent": 0, "partner_principal_strains_percent": [0.1, 0.1], "wire_thickness_A": 13.9, "partner_thickness_A": 6.7, "wire_atoms_in_a_full_layer": 27, "wire_atoms_added_at_the_interface": 0, "wires_outer_layers": [{"atoms": 27, "spacing_from_the_partners_first_layer_A": 4.1}], "pairs_across_the_interface": {"Co-C": {"shortest_A": 4.15}, "Si-C": {"shortest_A": 3.4}}, "a_layer_of_the_wire": "It has 3 planes, over which its values are means. The outermost plane is 3.41 Å from the partner's first layer.", "work_of_separation_J_m2": 0.4, "work_of_parting_one_layer_within_the_wire_J_m2": 3.67, "found_by": "learned potentials' searches over translations and the number of the wire's formula units, with the lowest forms relaxed in r²SCAN+rVV10. The orientation and termination were chosen, and the interface was kept sharp."}, "in_the_perfect_crystal": [{"form": "in place of Si", "r²SCAN+rVV10": {"site_without_the_guest": {"neighbours": "4 Co at a mean 2.30 Å and 6 Si at a mean 2.65 Å", "Voronoi_volume_A3": 13.4}, "guest_to_neighbours_A": {"Co": [2.3, 2.3, 2.3, 2.3], "Si": [2.71, 2.71, 2.71, 2.71, 2.72, 2.72]}, "guest_Voronoi_volume_A3": 14.0, "largest_move_of_the_host_A": 0.06, "guest_Bader_charge_e": -0.2}}], "at_the_interface": [{"form": "in place of Si, 1.7 Å from the plane", "such_places_per_nm2": 2.73, "r²SCAN+rVV10": {"site_without_the_guest": {"neighbours": "3 Co at a mean 2.27 Å and 3 Si at a mean 2.59 Å", "Voronoi_volume_A3": 19.3}, "guest_to_neighbours_A": {"Co": [2.32, 2.32, 2.32], "Si": [2.73, 2.73, 2.73]}, "guest_Voronoi_volume_A3": 20.1, "largest_move_of_the_host_A": 0.07, "guest_Bader_charge_e": -0.15, "segregation_energy_eV": -1.38}}, {"form": "in place of Si, 1.7 Å from the plane", "such_places_per_nm2": 2.73, "r²SCAN+rVV10": {"site_without_the_guest": {"neighbours": "3 Co at a mean 2.26 Å and 3 Si at a mean 2.59 Å", "Voronoi_volume_A3": 19.1}, "guest_to_neighbours_A": {"Co": [2.32, 2.32, 2.32], "Si": [2.73, 2.73, 2.73]}, "guest_Voronoi_volume_A3": 19.9, "largest_move_of_the_host_A": 0.07, "guest_Bader_charge_e": -0.15, "segregation_energy_eV": -1.38}}, {"form": "in place of Si, 1.7 Å from the plane (the roomiest site)", "such_places_per_nm2": 2.73, "r²SCAN+rVV10": {"site_without_the_guest": {"neighbours": "3 Co at a mean 2.26 Å and 3 Si at a mean 2.59 Å", "Voronoi_volume_A3": 19.4}, "guest_to_neighbours_A": {"Co": [2.32, 2.32, 2.32], "Si": [2.73, 2.73, 2.73]}, "guest_Voronoi_volume_A3": 20.2, "largest_move_of_the_host_A": 0.07, "guest_Bader_charge_e": -0.15, "segregation_energy_eV": -1.37}}, {"form": "in place of Si, 3.1 Å from the plane (the tightest site)", "such_places_per_nm2": 8.2, "r²SCAN+rVV10": {"site_without_the_guest": {"neighbours": "4 Co at a mean 2.30 Å and 6 Si at a mean 2.62 Å", "Voronoi_volume_A3": 13.1}, "guest_to_neighbours_A": {"Co": [2.3, 2.3, 2.3, 2.3], "Si": [2.68, 2.68, 2.68, 2.7, 2.7, 2.7]}, "guest_Voronoi_volume_A3": 13.7, "largest_move_of_the_host_A": 0.1, "guest_Bader_charge_e": -0.18, "segregation_energy_eV": -0.03}}, {"form": "in place of Si, 4.6 Å from the plane", "such_places_per_nm2": 8.2, "r²SCAN+rVV10": {"site_without_the_guest": {"neighbours": "4 Co at a mean 2.29 Å and 6 Si at a mean 2.65 Å", "Voronoi_volume_A3": 13.4}, "guest_to_neighbours_A": {"Co": [2.28, 2.3, 2.3, 2.3], "Si": [2.69, 2.69, 2.7, 2.72, 2.72, 2.72]}, "guest_Voronoi_volume_A3": 13.9, "largest_move_of_the_host_A": 0.08, "guest_Bader_charge_e": -0.17, "segregation_energy_eV": 0.03}}], "lowest_form": {"segregation_energy_eV": {"r²SCAN+rVV10": -1.38, "rev-vdW-DF2": -1.3, "RPBE+D4": -1.45}, "agreement": "The methods agree on the sign. In r²SCAN+rVV10, rev-vdW-DF2 and RPBE+D4 the interface binds the guest. They span 0.15 eV, or 10% of the largest."}, "cohesion": {"method": "The cell is parted between its two materials by 13 Å of vacuum, with a dipole correction, and relaxed. The change in the work of separation is the guest's energy on the faces less that in its lowest form at the interface (Rice and Wang's measure), so a positive one strengthens it and a negative one embrittles it. This is ideal brittle parting, with no plasticity, and it matters only as far as the guest gathers there. r²SCAN+rVV10 relaxed 1 of the potential's forms on the faces. The two materials stay joined at the cell's second interface.", "lab_check": "This sort missed its lab check, of the sign of a guest's effect on adhesion. With the guest in the lowest form that counted on either face, r²SCAN (in some cases r²SCAN+rVV10) had the right sign in 12 of 13 cases where it lowers a measured adhesion, and in 6 of 11 where it raises one (3 of 11 before we found values on oxides' faces unsound, and stopped counting them). With the guest kept on the wire's face those were 9 of 13 and 9 of 11. Most of the measurements are loose, and a bare face can be far more reactive than a real one.", "with_the_guest_on_the_face_of_the_wire": {"form": "in place of Si, 0.2 Å beyond the outermost plane of the face of CoSi2", "r²SCAN+rVV10": {"site_without_the_guest": {"neighbours": "3 Co at a mean 2.27 Å and 3 Si at a mean 2.60 Å"}, "guest_to_neighbours_A": {"Co": [2.33, 2.33, 2.33], "Si": [2.74, 2.75, 2.75]}, "largest_move_of_the_host_A": 0.1, "guest_Bader_charge_e": -0.15, "change_in_work_function_eV": -0.05, "segregation_energy_eV": -1.4}, "change_in_work_of_separation_eV_per_guest": {"r²SCAN+rVV10": -0.02, "rev-vdW-DF2": -0.03, "RPBE+D4": 0.05}, "at_this_coverage": {"r²SCAN+rVV10": {"J_m2": 0.0, "percent_of_the_clean_work": -0.7}}, "agreement": "In r²SCAN+rVV10, rev-vdW-DF2 and RPBE+D4 the value is within 0.05 eV of zero."}, "with_the_guest_on_the_face_of_the_other_material": "No form there counted, so there's no value, though that parting may be the easier one."}, "structure": {"about": "The lowest form at the interface, relaxed in r²SCAN+rVV10, in Å, from the guest outwards. The interface is normal to z.", "cell": [[5.63, 9.751, 0.0], [-11.259, 0.0, 0.0], [0.0, 0.0, 20.642]], "atoms": "As 0.00 0.00 0.00; Co -1.87 1.08 -0.86; Co 0.00 -2.16 -0.86; Co 1.87 1.08 -0.86; Si -1.88 -1.09 -1.65; Si 0.00 2.18 -1.65; Si 1.89 -1.09 -1.65; C -0.04 -0.01 3.21; C 1.03 -0.94 3.20; C 0.22 1.38 3.20; C -1.39 -0.48 3.20; Si -3.77 0.00 -0.24; Si -1.88 -3.26 -0.24; Si -1.89 3.26 -0.24; Si 1.89 3.26 -0.24; Si 3.77 0.00 -0.24; Si 1.88 -3.27 -0.24; Si 0.00 -2.17 -3.15; Si -1.88 1.09 -3.15; Si 1.88 1.09 -3.15; C 2.37 -0.48 3.19; C 1.56 1.84 3.20; C -0.85 2.31 3.19; C 0.76 -2.34 3.20; C -1.65 -1.87 3.19; C -2.46 0.45 3.20; C 2.64 0.91 3.19; C -0.58 -2.80 3.19; C -2.19 1.84 3.19; Co 0.00 4.33 -0.88; Co -3.75 -2.16 -0.88; Co 3.75 -2.16 -0.88; Co -1.87 -1.08 -3.93; Co 1.87 -1.08 -3.93; Co 0.00 2.16 -3.93; Si 0.00 -4.32 -1.64; Si -3.74 2.16 -1.64; Si 3.74 2.16 -1.64; Si 0.00 0.00 -4.69; C 3.44 -1.41 3.19; C 1.83 3.24 3.19; C -0.58 3.70 3.19; C 1.83 -3.26 3.19; C -2.99 -2.34 3.19; C -3.80 -0.01 3.19; C 3.98 1.38 3.18; C 3.17 -2.80 3.19; C 0.76 4.16 3.19; C -0.85 -4.19 3.18; C -3.26 2.77 3.18; C -4.07 -1.41 3.19; Si -3.75 -2.17 -3.17; Si 3.76 -2.17 -3.17; Si 0.00 4.34 -3.17; Co 3.76 4.33 -0.89; Co 5.63 1.09 -0.89; C 4.78 -0.94 3.18; C 3.17 3.70 3.18; Co 0.00 -4.33 -3.94; C -1.65 4.63 3.18; Co -3.75 2.17 -3.94; C 1.56 -4.66 3.19; Co 3.75 2.17 -3.94; C -3.26 -3.73 3.18; C -4.87 0.91 3.18; Si -5.63 -1.08 -1.64; Si -3.75 -4.33 -1.64; C 4.24 2.77 3.18; C 5.05 0.45 3.18; Si -3.75 0.00 -4.67; Si 1.88 -3.25 -4.67; Si -1.88 -3.25 -4.67; Si 1.88 3.25 -4.67; Si 3.75 0.00 -4.67; Si -1.87 3.25 -4.67; C -2.99 4.16 3.18; C -2.19 -4.66 3.18; Si 5.63 3.25 -0.23; Si -5.63 -3.25 -0.22; C 0.01 0.01 6.54; C -5.41 -1.87 3.18; Si 5.63 1.09 -3.17; Si 3.76 4.34 -3.17; Si -1.86 -1.07 -6.24; Si 1.89 -1.07 -6.24; Si 0.01 2.18 -6.24; C -0.25 -1.38 6.54; C -1.06 0.94 6.54; C 1.35 0.48 6.54; Co -3.75 -4.33 -3.94; Co -5.63 -1.08 -3.94; C -2.40 0.48 6.54; C 0.82 -2.31 6.54; Co 0.01 0.01 -6.98; C -1.59 -1.84 6.55; C -4.60 -4.19 3.18; C 1.62 1.87 6.54; C -0.79 2.34 6.55; C 2.43 -0.45 6.55; C -2.67 -0.91 6.54; C 2.16 -1.84 6.54; C 0.55 2.80 6.54; C 5.59 3.24 3.17; C -5.67 -3.26 3.17; C 0.55 -3.70 6.54; C -3.47 1.41 6.54; C -1.86 -3.24 6.55; C 2.96 2.34 6.54; C -1.86 3.27 6.55; C 3.77 0.01 6.55; Si 0.01 -4.32 -6.24; Si -3.74 2.18 -6.24; Si 3.77 2.18 -6.24; C 6.66 2.31 3.18; C -4.01 -1.38 6.54; C -0.79 -4.16 6.55; C 3.23 -2.77 6.54; C -3.20 2.80 6.55; C 0.82 4.19 6.54; C 4.04 1.41 6.55; Co -1.86 -3.24 -6.98; Co -3.74 0.01 -6.97; Co 1.89 -3.24 -6.98; Co -1.86 3.26 -6.98; Co 3.77 0.01 -6.98; Co 1.89 3.26 -6.97; Si 5.63 3.25 -4.67; Si -5.63 -3.25 -4.68; Si 0.01 -2.15 -7.75; Si -1.86 1.10 -7.75; Si 1.89 1.10 -7.75; C 5.85 4.63 3.18; C -4.81 0.94 6.54; C -3.20 -3.70 6.55; C 1.62 -4.63 6.54; C -1.59 4.66 6.55; C 3.23 3.73 6.54; C 4.84 -0.91 6.55; C -4.27 -2.77 6.54; C -5.08 -0.45 6.54; C 2.96 -4.16 6.54; C 2.16 4.66 6.54; Si -3.74 -4.32 -6.24; Si -5.62 -1.07 -6.24; C -7.01 -3.73 3.18; C 5.38 1.87 6.54; Co 7.50 4.33 -0.88; Si -7.50 -4.33 -1.64; Si -3.74 -2.15 -7.75; Si 3.77 -2.15 -7.75; Si 0.01 4.35 -7.75; C 4.57 4.19 6.54; C -5.62 -3.24 6.54; Si 7.51 4.34 -3.17; C 5.64 3.27 6.54; Si 0.01 0.01 -9.27; Co -7.50 -4.33 -3.94; Co -5.62 -3.24 -6.98; Co 5.64 3.26 -6.98; C -6.69 -2.31 6.54; Si 5.64 1.10 -7.75; Si 3.76 4.35 -7.75; C -5.88 -4.63 6.54; Si -3.74 0.01 -9.27; Si -1.86 -3.24 -9.28; Si 1.89 -3.24 -9.27; Si -1.86 3.27 -9.28; Si 1.89 3.27 -9.27; Si 3.77 0.01 -9.28; Si -1.86 -1.07 9.95; Si 1.89 -1.07 9.95; Si 0.01 2.18 9.95; Co 0.02 -2.15 -10.04; Co -1.86 1.10 -10.04; C 6.98 3.73 6.54; Co 1.89 1.10 -10.04; Si -7.49 -4.32 -6.24; Si 0.01 -4.32 9.95; Si -3.74 2.18 9.95; Si 3.77 2.18 9.95; Co -3.74 -2.15 -10.04; Co 3.77 -2.15 -10.04; Co 0.02 4.35 -10.04; Si -5.62 -3.24 -9.27; Si 5.64 3.27 -9.27; Si -3.74 -4.32 9.95; Si -5.62 -1.07 9.95; Co 5.65 1.10 -10.04; Co 3.77 4.35 -10.04; Si 7.52 4.35 -7.75; Si -7.49 -4.32 9.95; Co 7.52 4.35 -10.04"}, "run_times": ["r²SCAN+rVV10 stresses of the perfect crystal, for its lattice, in the DFT code (3 atoms): 8 s on 16 vCPUs (AMD EPYC).", "relaxations with the learned potential PET-MAD, which propose the guest's sites, 3 runs (96 to 192 atoms): 83 to 249 s each on 16 vCPUs (AMD EPYC, Intel Xeon).", "r²SCAN+rVV10 relaxation, 12 runs (96 to 192 atoms): 94 to 3,690 s each on 8 vCPUs (AMD EPYC, Intel Xeon).", "r²SCAN+rVV10 single point, with a search for lower electronic states, in the DFT code, 2 runs (96 atoms): 602 to 682 s each on 8 vCPUs (Intel Xeon).", "rev-vdW-DF2 stresses of the perfect crystal, for its lattice, in the DFT code (3 atoms): 11 s on 16 vCPUs (AMD EPYC).", "rev-vdW-DF2 single point, with a search for lower electronic states, in the DFT code, 2 runs (96 atoms): 304 to 422 s each on 8 vCPUs (AMD EPYC, Intel Xeon).", "RPBE+D4 stresses of the perfect crystal, for its lattice, in the DFT code (3 atoms): 8 s on 16 vCPUs (AMD EPYC).", "RPBE+D4 single point, with a search for lower electronic states, in the DFT code, 2 runs (96 atoms): 206 to 260 s each on 8 vCPUs (AMD EPYC, Intel Xeon).", "r²SCAN+rVV10 single point, with a search for lower electronic states, in the DFT code (192 atoms): 673 s on 16 vCPUs (AMD EPYC).", "r²SCAN+rVV10 single point, with a search for lower electronic states, in the DFT code, 6 runs (192 atoms): 34 to 83 s each on one H100.", "rev-vdW-DF2 single point, with a search for lower electronic states, in the DFT code (192 atoms): 909 s on 16 vCPUs (Intel Xeon).", "rev-vdW-DF2 single point, with a search for lower electronic states, in the DFT code, 2 runs (192 atoms): 21 to 27 s each on one H200.", "RPBE+D4 single point, with a search for lower electronic states, in the DFT code (192 atoms): 196 s on 16 vCPUs (AMD EPYC).", "RPBE+D4 single point, with a search for lower electronic states, in the DFT code, 2 runs (192 atoms): 22 to 26 s each on one H200.", "r²SCAN+rVV10 single point, with a search for lower electronic states, in the DFT code (192 atoms): 79 s on one H200.", "rev-vdW-DF2 single point, with a search for lower electronic states, in the DFT code (192 atoms): 40 s on one H100.", "RPBE+D4 single point, with a search for lower electronic states, in the DFT code (192 atoms): 26 s on one H100."]}